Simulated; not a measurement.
{"formula": "LuCr4Al8", "space_group": "I4/mmm", "property": "altermagnetism and spin splitting", "method": {"name": "r²SCAN", "program": "dft", "known_error": "Its classing of a given order agreed with a second analysis for all 137 antiferromagnets in our tests, so it is as sure as the calculated order and structure."}, "notes": ["The remaining notes are on the crystal's structure and ground state.", "r²SCAN puts the magnetic metals Cr, Fe and Co too low in energy beside many of their compounds, so one that has been made can seem unstable, most of all where that element is among its competing phases.", "r²SCAN can give a metal moments that are too large, or that the real one lacks, and can choose the wrong order."], "values": {"is_altermagnet": false, "largest_spin_moment_within_a_sphere_μB": 2.84, "best_other_order_less_best_altermagnet_meV_per_magnetic_atom": -207}, "structure": {"cell": {"a": 8.958, "c": 5.175}, "sites": [["Lu", "2a", 0, 0, 0], ["Cr", "8f", 0.25, 0.25, 0.25], ["Al", "8i", 0.3475, 0, 0], ["Al", "8j", 0.2759, 0.5, 0]], "relaxed_in": "r²SCAN", "starting_structure": "a calculated one from the Materials Project"}, "ground_state": {"method": "r²SCAN", "program": "dft", "energy_above_hull_meV_per_atom": 8, "magnetic_order": "antiferromagnetic"}, "notes_on_the_results": {"notes": ["In the calculated order, spins are opposed in all of the Cr–Cr pairs at 2.59 Å. The real crystal's pattern can be another.", "It isn't an altermagnet, since a translation takes one spin's atoms to the other's, which makes the two spins' bands the same at every k-point. Of the orders that were searched, the best altermagnet lies 207 meV per Cr higher. That compares the best order of each sort on the structure and k-points of the search's rougher runs, and so leaves out what each gains by relaxing."]}}